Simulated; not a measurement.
{"formula": "Zr2AuGa", "space_group": "P4/mmm", "property": "orbital make-up of the electronic states", "method": {"name": "r²SCAN, with Löwdin's projections of the states", "program": "our DFT code", "known_error": "In our tests on 61 crystals, our DFT code and VASP agreed within 0.05 eV on a centre and 1 point on a share nine times in ten, but another choice of orbitals often changes a share by 10 to 60% of itself, and typically moves a centre by 0.1 eV, or by 0.3 for an early metal's d and 0.7 for a metal's p."}, "notes": ["Our DFT code projects the states on free atoms' orbitals, made orthogonal by Löwdin's method, and our own script averages over energy, so counts and shares are approximate.", "A shell's centre is the mean energy of the middle 80% of its filled states, over all its element's atoms, and its marks are the means around their 10% and 90% points. Its count includes its share of the bonds, so a formally empty shell has one too.", "Energies are from the Fermi level, and states are counted down to −12 eV, or −17 for Zr 4d, Ga 4s and Ga 4p. A shell may have gaps between its marks, so its centre is a mean and needn't be a level. Weight in a distant band can pull a mark far out, and the centre too.", "Densities of states are of both spins, and are converged to about 5%, except beside narrow peaks and in dips. Those at the Fermi level are averaged over about 0.1 eV, so beside a steep edge they take in its tail.", "The rest of the states lies in shells that aren't named, such as most elements' outer s, or in no orbital, as between the atoms. Most metals' empty p shells aren't projected on, so their neighbours' counts and shares take in part of that weight.", "These states are calculated without spin–orbit coupling, which would split Au 5d."], "structure": {"cell": {"a": 3.075, "c": 8.037}, "sites": [["Zr", "2g", 0, 0, 0.2557], ["Au", "1c", 0.5, 0.5, 0], ["Ga", "1d", 0.5, 0.5, 0.5]], "relaxed_in": "r²SCAN", "starting_structure": "a calculated one from the Alexandria database"}, "values": {"filled_shells": {"Zr 4d": {"electrons_per_atom": 3.2, "centre_eV": -1.98, "lower_mark_eV": -5.8, "upper_mark_eV": -0.3}, "Au 5d": {"electrons_per_atom": 9.5, "centre_eV": -5.12, "lower_mark_eV": -6.0, "upper_mark_eV": -3.5}, "Ga 4s": {"electrons_per_atom": 1.1, "centre_eV": -6.77, "lower_mark_eV": -8.7, "upper_mark_eV": -3.6}, "Ga 4p": {"electrons_per_atom": 2.3, "centre_eV": -2.75, "lower_mark_eV": -6.6, "upper_mark_eV": -1.0}}, "states_at_the_fermi_level_per_eV_per_atom": 0.84, "mean_states_per_eV_per_atom_in_ranges_from_the_fermi_level": {"−1.5 to 0 eV": 0.73, "−0.3 to 0 eV": 0.65, "0 to 0.3 eV": 0.82, "0 to 1.5 eV": 0.61}, "shares_at_the_fermi_level_percent": {"Zr 4d": 80, "Ga 4p": 5, "Au 5d": 3, "Ga 4s": 1, "the rest": 11}, "states_at_the_fermi_level_per_eV_per_atom_of_its_element": {"Zr 4d": 1.33, "Au 5d": 0.12, "Ga 4s": 0.026, "Ga 4p": 0.18}}, "ground_state": {"method": "r²SCAN", "program": "our DFT code", "energy_above_hull_meV_per_atom": 85, "magnetic_order": "none"}, "notes_on_the_results": {"notes": ["Within 1.5 eV of the Fermi level the density of states, per eV and atom and averaged over about 0.1 eV, is highest (1.11) at −1.00 eV. It stays above half of that from −1.28 to −0.33 eV. Within 1.5 eV of the Fermi level it is lowest (0.31) at the lower end of that range."]}, "run_times": {"this_property": ["Our DFT code, r²SCAN single point with density of states (4 atoms, 720 k-points, 3,528-point k-mesh for the density of states): 23 s on 4 vCPUs (AMD EPYC)."]}}